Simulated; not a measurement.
{"material": "amorphous Ni₆₁Pt₂₂B₁₇", "nominal_atomic_percent": {"B": 17.0, "Ni": 61.0, "Pt": 22.0}, "how_its_cells_were_made": "The learned potential PET-MAD-S 1.6 cooled 6 melts of about 100 atoms (starting temperature 3500 to 3900 K) at 97 to 110 K/ps, with its pressure corrected to DFT's, to 45% of their starting temperature, and then to 300 K in a few ps. VASP, in r²SCAN at one k-point, without spin, then relaxed each glass's atoms and volume at 0 K. So fast a quench leaves more disorder than a real glass has, and the composition may really crystallise or unmix.", "cells": 6, "density": {"method": "The volume that VASP's r²SCAN gave after the learned potential's quench.", "known_error": "Against 31 measured amorphous metals it was 3% high on average, and its root-mean-square error in a change was 9%.", "g_per_cm3": 12.2}, "resistivity": {"method": "Calculated by the Kubo–Greenwood formula, in r²SCAN without spin, by our plane-wave PAW DFT code, at 500 eV on a shifted 3×3×3 mesh. The formula's delta function is broadened to a half-width of 0.1 eV at 1/e of its height. The cells' conductivities are averaged over the axes and then over the cells. The structure is VASP's relaxed one, with no thermal motion, so the temperature enters only by the Fermi function. Spin–orbit coupling, localisation beyond the cell, and a real sample's impurities, voids and surfaces are left out.", "known_error": "It narrowly missed our bar on 93 measured amorphous metals with under 40% of Mn, Fe and Co. It was about 10% low on average, and the root-mean-square error of the logarithm was 26% (32% among films), against 53% for one constant. By a split made afterwards, the 71 that are based on transition metals give 21% against 28%, with 83% of clearly different pairs in the right order, where our bar is 85%. All ten that measure over 300 µΩ cm came out at 0.4 to 0.7 of that. Only one of the 93 held nitrogen, and none was a boride or phosphide of an early transition metal.", "numerical_tests": "In tests on other cells, a 4×4×4 mesh moved seven resistivities by −2 to +7%. In PBEsol, 200 atoms moved three glasses' by about 1%, and raised a better conductor's by 19%. Our own sum on VASP's matrix elements agreed within 3% in three cells, in r²SCAN and PBEsol.", "cautions": ["Some of these results are doubtful; see the notes after them."], "at_300_k_microohm_cm": 90.7, "its_standard_error_over_the_cells": 1.0, "by_cell_microohm_cm": {"1": 91.9, "2": 90.7, "3": 85.2, "4": 91.9, "5": 91.9, "6": 92.9}, "at_other_broadenings_microohm_cm": {"0.05 eV": 90.5, "0.2 eV": 95.6, "0.4 eV": 106.0}, "notes_on_the_results": {"cautions": ["In cells 2, 4 and 5, the program found no broadening at which the conductivity is level at 300 K.", "Among the 16 checked alloys that were calculated at under 100 µΩ cm, one constant did nearly as well as this method (27% against 24%), and so good a conductor can need a larger cell."]}}, "thermal_conductivity": {"method": "The electrons' part is from the same Kubo–Greenwood sums, in r²SCAN without spin, by our plane-wave PAW DFT code. The vibrations' part is by the harmonic theory of Allen and Feldman, in r²SCAN without spin, by our plane-wave PAW DFT code. That relaxed the atoms of cells 1 and 2 again, and found the force constants by perturbation theory, at 500 eV and Γ with the levels smeared by 0.2 eV. They were interpolated to 4×4×4 wavevectors, and the theory's delta function was given a standard deviation of 0.61 to 0.64 meV. The structure is frozen at every temperature. Anharmonicity and the long free paths of sound waves are left out.", "known_error": "It failed our check on 17 totals from laboratories, with a root-mean-square error of the logarithm of 44%, against 42% for a guess from one resistivity for all. Without one paper's three Fe–Sn films, whose values are indirect, those are 27 and 39%. By a split made afterwards, the seven non-magnetic ones, all bulk glasses of Zr or Pd, give 9 and 15%, but are too few to judge by. The electrons' part has the resistivity's error. In five non-magnetic glasses the vibrations' part was 0.4 to 0.8 of what the measured total leaves after the Wiedemann–Franz law. Only room temperature was compared.", "total_at_300_k_w_per_m_k": 8.93, "electrons_part_at_300_k_w_per_m_k": 8.33, "their_lorenz_number_v2_per_k2": 2.52e-08, "vibrations_part_at_300_k_w_per_m_k": 0.6, "total_by_temperature_w_per_m_k": {"100 K": 3.14, "150 K": 4.59, "200 K": 6.03, "250 K": 7.47, "300 K": 8.93, "400 K": 11.9, "500 K": 14.9, "600 K": 18.0}}, "thermopower": {"method": "The same Kubo–Greenwood sums, in r²SCAN without spin, by our plane-wave PAW DFT code.", "known_error": "It isn't converged in the mesh or the broadening, and halving or doubling that flipped its sign in about a third of 270 alloys. In three papers' nine glasses, eight of them based on Ca or Ga, its sign was right, and its root-mean-square error was 4 µV/K, against 6 for guessing zero. It didn't follow their changes with composition.", "at_300_k_microvolt_per_k": 1.0, "its_standard_error_over_the_cells": 1.0, "at_other_broadenings_microvolt_per_k": {"0.05 eV": 2.6, "0.2 eV": 2.8}}, "density_of_states": {"method": "Our sums over the same levels, in r²SCAN without spin, by our plane-wave PAW DFT code, each broadened by exp(−x²/s²) with s = 0.15 eV, and counting both spins.", "known_error": "It wasn't checked against measurements. A measured Sommerfeld coefficient is larger than the bare one, by the electrons' coupling to vibrations and spins.", "at_the_fermi_level_per_ev_and_atom": 1.1, "bare_sommerfeld_coefficient_mj_per_k2_and_mole_of_atoms": 2.6, "by_depth_below_the_fermi_level_per_ev_and_atom": {"0.5 eV": 2.11, "1 eV": 1.91, "1.5 eV": 1.65, "2 eV": 1.59, "2.5 eV": 1.53, "3 eV": 1.34, "3.5 eV": 1.12, "4 eV": 0.98, "4.5 eV": 0.94, "5 eV": 0.82, "5.5 eV": 0.67, "6 eV": 0.53, "6.5 eV": 0.43, "7 eV": 0.3, "7.5 eV": 0.18, "8 eV": 0.06}}, "thermodynamics": {"method": "Our harmonic sums over the modes of cells 1 and 2, in r²SCAN without spin, by our plane-wave PAW DFT code, at constant volume and with no part for electrons or spins.", "known_error": "They weren't checked against measurements. They leave out anharmonicity, expansion, the glass transition and the configurational entropy.", "heat_capacity_j_per_g_k": {"100 K": 0.163, "150 K": 0.215, "200 K": 0.244, "250 K": 0.262, "300 K": 0.274, "400 K": 0.288, "500 K": 0.294, "600 K": 0.298}, "vibrational_entropy_at_300_k_j_per_k_and_mole_of_atoms": 29.9, "zero_point_energy_mev_per_atom": 41.4}, "run_times": ["r²SCAN ground state and Kubo–Greenwood sums in our DFT code, 6 runs (98 to 105 atoms): 190 to 239 s each on 16 vCPUs (AMD EPYC).", "r²SCAN relaxation, perturbation theory and Allen–Feldman sums in our DFT code, 2 runs (98 to 105 atoms): 725 to 766 s each on 16 vCPUs (AMD EPYC)."]}